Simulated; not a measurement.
{"formula": "MgTiO3", "space_group": "R-3", "property": "point defect", "of": {"defect": "Ti on Mg's site"}, "method": {"name": "HSE06 supercell at one k-point, with the atoms held where r²SCAN left them after a search in PBEsol, and corrected for its size", "program": "VASP 6.6.1, with our DFT code for the band gap and the permittivities, and pydefect 0.10.1 for the correction", "known_error": "This sort of defect wasn't checked systematically, but donors' levels deeper than 0.1 eV were 0.3 eV from measured ones on average, and anion vacancies' 0.5 eV."}, "notes": ["Charges from +2 to −2 were calculated, in a supercell of 80 atoms whose images lie 10.1 Å apart. There, at one mean-value k-point, away from Γ, VASP relaxed 18 defect structures with PBEsol, and then, with r²SCAN, the best at each charge that the defect held. A relaxation stops, often at its first step in the second functional, once it is predicted to gain under 4 meV more in the first or 8 meV in the second, and that gain is counted. One that runs out of steps may have up to 50 meV left. The size correction (after Kumagai and Oba) uses a static permittivity of 12 to 21 by axis.", "Where Ti has a partly filled d or f shell, its levels are less sure, since its structures and spins are r²SCAN's, and a hybrid too can misplace such a shell.", "Each charge's spin was chosen in PBEsol, at a k-point that splits degenerate levels, so a higher one may be the true one. Only the nearest neighbours are listed, so longer bonds may be left out.", "In such a compound of Ti, HSE06's gap may be too wide as well as too narrow, and the levels' depths err with it.", "The remaining notes are on the crystal's structure and ground state.", "In a wide-gap oxide of Ti, V, Nb, Ta, Mo or W, the gap in r²SCAN is typically 0 to 15% below the measured edge of absorption, by our tests."], "caution": "Some of these results are doubtful; see the notes after them.", "structure": {"cell": {"a": 5.054, "c": 13.879}, "sites": [["Mg", "6c", 0, 0, 0.1454], ["Ti", "6c", 0, 0, 0.356], ["O", "18f", 0.0177, 0.3717, 0.92]], "relaxed_in": "r²SCAN", "starting_structure": "a measured one from the Crystallography Open Database"}, "values": {"host_band_gap_eV": 5.31, "stable_charges": null, "transition_levels": [{"charges": "+2/+1", "above_valence_band_eV": 3.75, "below_conduction_band_eV": 1.56}, {"charges": "+1/0", "above_valence_band_eV": 4.71, "below_conduction_band_eV": 0.6}, {"charges": "0/-2", "above_valence_band_eV": null, "below_conduction_band_eV": null}]}, "ground_state": {"method": "r²SCAN", "program": "our DFT code", "energy_above_hull_meV_per_atom": 0, "magnetic_order": "none"}, "notes_on_the_results": {"notes": ["VASP then ran HSE06 on five of the defect's structures and on the perfect cell, with the atoms held. Those are the states that were stable in r²SCAN or might become so, and the hybrid hasn't tested any other charge. The valence-band top is the perfect cell's highest level, moved by r²SCAN's step from its k-point to the true top, and the gap of 5.3 eV is HSE06's by our DFT code.", "The study in r²SCAN has these doubts. At a charge of −2, but for the move of the conduction-band bottom to HSE06's, electrons are bound hardly more deeply than in the perfect crystal, if at all, and may lie on the host. So that charge isn't counted. Whether a charge more negative than −1 is stable isn't known, since that turns on an energy that this method can't give. The hybrid ran only on its structures, so a level beside a charge of −2 isn't settled here either.", "As the Fermi level rises through the gap, the defect's charge seems to go from +2 to +1, then 0, then −2. (+2/+1) lies 3.75 eV above the valence-band top and 1.56 eV below the conduction-band bottom. (+1/0) lies 4.71 eV above the valence-band top and 0.60 eV below the conduction-band bottom. (0/−2) isn't settled, and came out 4.79 eV above the valence-band top and 0.52 eV below the conduction-band bottom. It takes more than one electron at once, but there the charge −1 lies 0.04 eV higher, so near that a negative U isn't shown.", "Counting from the valence-band top, the study from r²SCAN's energies, in the same gap, has (+2/+1) at 3.93 eV; (+1/0) at 4.33 eV; (0/−1) at 4.59 eV; (−1/−2) at 4.81 eV. Not all of that study's levels are settled.", "At a charge of +2, it has 6 O at 1.91 to 2.08 Å, where Mg had 6 O at 2.05 to 2.15 Å. At a charge of +1, with one unpaired electron and 85% of the atoms' spin on one Ti, it has 6 O at 1.96 to 2.10 Å, where Mg had 6 O at 2.05 to 2.15 Å. At a charge of 0, with two unpaired electrons and 49% of the atoms' spin on one Ti, it has 6 O at 2.00 to 2.10 Å, where Mg had 6 O at 2.05 to 2.15 Å. At a charge of −2, with two unpaired electrons and 57% of the atoms' spin on three Ti, it has 6 O at 2.00 to 2.09 Å, where Mg had 6 O at 2.05 to 2.15 Å.", "At a charge of −2, HSE06 leaves a force of 1.1 eV/Å, net of any in the perfect cell, on an atom, so that state might gain up to some tenths of an eV by relaxing."]}, "run_times": {"this_property": ["Our DFT code, r²SCAN single point (10 atoms, 98 k-points): 4 s on 4 vCPUs (AMD EPYC).", "Our DFT code, HSE06 single point with band energies (10 atoms, 4×4×4 k-mesh, bands at 4 k-points): 26 s on 16 vCPUs (AMD EPYC).", "Our DFT code, r²SCAN single point with band energies (10 atoms, 6×6×6 k-mesh, bands at 4 k-points): 7 s on 4 vCPUs (AMD EPYC).", "Our DFT code, r²SCAN DFPT Γ-point phonons, permittivity and Born charges with their ground state (10 atoms, 98 k-points, 98-point k-mesh for the density and further k-points of its own for the field's response): 7 s on 16 vCPUs (AMD EPYC).", "pydefect, finite-size charge corrections, 20 runs: 1 to 3 s each on 4 vCPUs, summing to 43 s.", "Its runs, timed or not, include those on the perfect crystal, and the semilocal search for the defect's structures."]}}